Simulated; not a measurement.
{"formula": "Eu2H3Br", "space_group": "P-3m1", "property": "phonon spectrum", "method": {"name": "harmonic phonons by finite displacements in r²SCAN", "program": "The DFT code for the forces and phonopy 4.13 for the interpolation, with our own scripts for the force constants and sums", "known_error": "In our tests of r²SCAN on magnetic insulators, mostly with a U, the highest optical frequency at Γ, without any longitudinal shift, was typically 1% from the measured one and at worst 35% (17 crystals), and the entropy, which lacks the spins' part, up to 22% too low (4)."}, "notes": ["The force constants are from frozen waves at 4 distinct wavevectors, on a superlattice that is at least 8 Å across.", "The LO–TO splitting is from Born charges and ε∞ found by perturbation theory with PBEsol+U, on the crystal as relaxed in PBEsol+U, with a U of 8.8 eV on Eu, so the longitudinal modes and the highest frequency are less sure than the rest.", "The optical frequencies at Γ are without the shift of the longitudinal modes.", "On a superlattice under 10 Å across the displacements may be off by 5% or more, since it has few of the long waves on which they rest.", "The sums over the modes are given whether or not the crystal survives to each temperature, and leave out anharmonicity, thermal expansion and the spins' part.", "An instability between the calculated wavevectors could be missed, as could a weak one to a uniform strain.", "The Debye temperature is that of a Debye spectrum with the same mean frequency, and can lie far from the usual one, which rests on the sound waves.", "The dispersion's lines are in the reciprocal axes of the conventional cell, and run from Γ up to the wave that doubles the primitive cell. A point with * is interpolated, which is least sure for the lowest branches, and can make a real mode imaginary. At ζ = 0 the longitudinal modes have their shift for that direction. On a superlattice under 10 Å across, a low mode with * can be off by half or more, as one was in our test of HfVGe.", "The remaining notes are on the crystal's structure and ground state.", "r²SCAN can make the volume of a compound of divalent Eu 5% too small.", "r²SCAN puts europium's filled 4f states too high, so the real gap may be much wider than r²SCAN's.", "r²SCAN can choose the wrong magnetic order, or give one to a crystal that really has none."], "caution": "The crystal's structure or ground state is in some doubt; see the notes after the results.", "values": {"has_imaginary_modes": false, "highest_frequency_cm-1": 1088, "optical_frequencies_at_gamma_cm-1": [75, 75, 89, 89, 121, 127, 489, 489, 679, 828, 829, 1002, 1002, 1043, 1043], "highest_longitudinal_frequency_at_gamma_cm-1": 1088, "frequencies_at_zone_boundary_cm-1": {"A": [42, 42, 53, 53, 65, 92, 95, 95, 150, 492, 492, 703, 826, 904, 1000, 1000, 1044, 1044], "L": [61, 62, 76, 86, 92, 104, 105, 115, 129, 567, 570, 633, 815, 874, 990, 1028, 1042, 1055], "M": [67, 67, 79, 82, 88, 94, 107, 120, 131, 562, 570, 626, 822, 869, 991, 1027, 1047, 1048]}, "dispersion_cm-1": {"(ζ, 0, 0)": {"ζ = 0": [0, 0, 0, 75, 75, 89, 96, 121, 127, 489, 679, 707, 828, 829, 1002, 1002, 1043, 1088], "ζ = 1/8*": [25, 26, 41, 73, 78, 91, 101, 120, 123, 502, 658, 688, 827, 843, 999, 1013, 1042, 1082], "ζ = 1/4*": [47, 48, 69, 72, 86, 93, 106, 119, 121, 532, 614, 657, 826, 860, 993, 1030, 1038, 1067], "ζ = 3/8*": [62, 67, 68, 83, 94, 94, 102, 119, 128, 559, 577, 634, 824, 867, 991, 1031, 1043, 1054], "ζ = 1/2": [67, 67, 79, 82, 88, 94, 107, 120, 131, 562, 570, 626, 822, 869, 991, 1027, 1047, 1048]}, "(ζ, ζ, 0)": {"ζ = 0": [0, 0, 0, 75, 75, 89, 96, 121, 127, 489, 679, 707, 828, 829, 1002, 1002, 1043, 1088], "ζ = 1/6*": [44, 62, 72, 82, 86, 98, 102, 118, 120, 544, 602, 647, 825, 857, 1010, 1012, 1048, 1060], "ζ = 1/4*": [58, 73, 80, 93, 95, 103, 104, 116, 122, 566, 580, 622, 823, 846, 1013, 1018, 1045, 1050], "ζ = 1/3*": [62, 74, 74, 104, 104, 106, 106, 112, 117, 558, 604, 604, 829, 829, 1015, 1017, 1047, 1047], "ζ = 1/2": [67, 67, 79, 82, 88, 94, 107, 120, 131, 562, 570, 626, 822, 869, 991, 1027, 1047, 1048]}, "(0, 0, ζ)": {"ζ = 0": [0, 0, 0, 75, 75, 89, 89, 127, 140, 489, 489, 706, 828, 927, 1002, 1002, 1043, 1043], "ζ = 1/8*": [12, 12, 20, 72, 72, 90, 90, 122, 142, 490, 490, 705, 828, 924, 1002, 1002, 1043, 1043], "ζ = 1/4*": [24, 24, 39, 66, 66, 93, 93, 111, 146, 491, 491, 704, 827, 916, 1001, 1001, 1043, 1043], "ζ = 3/8*": [35, 35, 56, 58, 58, 94, 94, 99, 149, 492, 492, 703, 826, 907, 1000, 1000, 1044, 1044], "ζ = 1/2": [42, 42, 53, 53, 65, 92, 95, 95, 150, 492, 492, 703, 826, 904, 1000, 1000, 1044, 1044]}}, "density_of_states": {"bin_width_cm-1": 100, "percent_of_modes": [32, 18, 0, 0, 0, 9, 7, 0, 11, 3, 20]}, "mean_frequency_cm-1": 466, "mean_frequency_by_element_cm-1": {"Eu": 87, "H": 840, "Br": 97}, "debye_temperature_of_the_mean_frequency_K": 893, "widest_gap_cm-1": 339, "branch_groups": [{"branches": 9, "range_cm-1": [0, 150], "kinetic_energy_percent": {"Eu": 66, "Br": 33}}, {"branches": 3, "range_cm-1": [489, 707], "kinetic_energy_percent": {"H": 99}}, {"branches": 2, "range_cm-1": [815, 927], "kinetic_energy_percent": {"H": 100}}, {"branches": 4, "range_cm-1": [990, 1088], "kinetic_energy_percent": {"H": 100}}], "zero_point_energy_meV_per_atom": 86.6, "vibrational_free_energy_meV_per_atom": {"50 K": 86, "100 K": 82, "200 K": 66, "298 K": 43, "600 K": -58, "1000 K": -243}, "vibrational_entropy_J_per_K_mol_atoms": {"50 K": 4.4, "100 K": 10.9, "200 K": 19.3, "298 K": 25.2, "600 K": 38.4, "1000 K": 49.9}, "isochoric_heat_capacity_J_per_K_mol_atoms": {"50 K": 7.5, "100 K": 10.9, "200 K": 13.6, "298 K": 16.2, "600 K": 21.4, "1000 K": 23.5}, "isochoric_specific_heat_at_298_K_J_per_g_K": 0.252, "mean_on_site_force_constant_N_per_m": {"Eu": 92, "H": 44, "Br": 47}, "rms_displacement_along_one_axis_at_298_K_Å": {"Eu": 0.099, "H": 0.169, "Br": 0.113}, "rms_displacement_along_one_axis_at_0_K_Å": {"Eu": 0.038, "H": 0.148, "Br": 0.048}, "rms_displacement_by_axis_at_298_K_Å": {"Eu": {"c": 0.097, "perpendicular to c": 0.1}, "H": {"c": 0.177, "perpendicular to c": 0.165}, "Br": {"c": 0.102, "perpendicular to c": 0.118}}}, "structure": {"cell": {"a": 4.06, "c": 7.079}, "sites": [["Eu", "2d", "1/3", "2/3", 0.1902], ["H", "1a", 0, 0, 0], ["H", "2d", "1/3", "2/3", 0.8522], ["Br", "1b", 0, 0, 0.5]], "relaxed_in": "r²SCAN", "starting_structure": "a calculated one from the Materials Project"}, "ground_state": {"method": "r²SCAN", "program": "dft", "energy_above_hull_meV_per_atom": 0, "magnetic_order": "ferromagnetic", "kind_of_order_is_decided_in_this_method": false}, "notes_on_the_results": {"notes": ["The zone's boundary is listed only where a wave doubles the cell. The softest mode there has 99% of its kinetic energy on Eu, and moves the atoms mostly perpendicular to c.", "The forces are those of its calculated ferromagnetic order at 0 K.", "The remaining notes are on the crystal's structure and ground state.", "The magnetic order is undecided, since the lowest states are too close to rank with confidence.", "The gap depends on the order: in r²SCAN and on the same k-points, another state, with opposed spins and no net moment, has a gap that is 0.27 eV wider."]}, "run_times": {"this_property": ["r²SCAN single point (6 atoms, 600 k-points, spin-polarised): 15 s on 4 vCPUs (AMD EPYC).", "r²SCAN single point, 25 runs (spin-polarised): from 14 s (6 atoms, 600 k-points) to 39 s (12 atoms, 300 k-points) on 16 vCPUs (AMD EPYC), summing to 12 min.", "PBEsol+U single point, 3 runs (6 atoms, spin-polarised): from 5 s (144 k-points) to 9 s (576 k-points) on 4 vCPUs (AMD EPYC), summing to 22 s.", "PBEsol+U relaxation (6 atoms, 196 k-points, spin-polarised, 5 steps): 13 s on 4 vCPUs (AMD EPYC).", "PBEsol+U single point with band energies, 3 runs (6 atoms, 450 k-points, spin-polarised): from 6 s (bands at 15 k-points) to 21 s (bands at 175 k-points) on 4 vCPUs (AMD EPYC), summing to 34 s.", "PBEsol+U DFPT permittivity and Born charges with their ground state (6 atoms, 288 k-points, 1,944-point k-mesh for the density and further k-points of its own for the field's response, spin-polarised): 88 s on 16 vCPUs (AMD EPYC).", "phonopy, phonon spectrum and thermal properties from given force constants (6 atoms): 2 s on 4 vCPUs (AMD EPYC).", "phonopy, phonon density of states from given force constants (6 atoms): 2 s on 4 vCPUs (AMD EPYC).", "phonopy, phonon dispersion from given force constants (6 atoms): 1 s on 4 vCPUs (AMD EPYC).", "Together these used 3.8 vCPU-hours."]}}